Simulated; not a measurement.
{"formula": "CsPbYI6", "space_group": "P312", "property": "Bader charges", "method": {"name": "r²SCAN+rVV10, with Bader's analysis of the density", "program": "our DFT code", "known_error": "In our tests on over 100 crystals, our DFT code's and VASP's mean charges of an element differed by 0.01 e in the median, and by about 0.3 e at most, in perchlorates, where our DFT code's match a calculation with all the electrons."}, "notes": ["A Bader charge is not an oxidation state: in a salt it's usually smaller, and in an alloy it also counts how the atoms share the space.", "Our own script averages the atoms' charges, and gives any maximum of the density on a bond between two like atoms of a non-metal or metalloid to those atoms.", "The values leave out spin–orbit coupling.", "The remaining notes are on the crystal's structure and ground state.", "The gap of a halide in r²SCAN+rVV10 is typically 25 to 35% too narrow, by our tests.", "With spin–orbit coupling a gap in r²SCAN+rVV10 is usually too narrow, so it needn't be nearer the real one than the gap without."], "values": {"mean_charges_e": {"Cs": 0.84, "Pb": 1.03, "Y": 1.99, "I": -0.64}, "mean_basin_volumes_Å3": {"Cs": 41.5, "Pb": 27.0, "Y": 16.1, "I": 56.2}}, "structure": {"cell": {"a": 8.143, "c": 7.832}, "sites": [["Cs", "1a", 0, 0, 0], ["Pb", "1d", "1/3", "2/3", 0.5], ["Y", "1f", "2/3", "1/3", 0.5], ["I", "6l", 0.39, 0.0168, 0.732]], "relaxed_in": "r²SCAN+rVV10", "starting_structure": "a calculated one from the Alexandria database"}, "ground_state": {"method": "r²SCAN+rVV10", "program": "our DFT code", "energy_above_hull_meV_per_atom": 45, "magnetic_order": "none"}, "notes_on_the_results": {"notes": ["The basins leave out 6% of the cell, where the density is under 0.001 electrons per bohr³."]}, "run_times": {"this_property": ["Our DFT code, r²SCAN+rVV10 single point with Bader charges (9 atoms, 96 k-points): 62 s on 4 vCPUs (Intel Xeon)."]}}